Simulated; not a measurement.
{"formula": "TiMoP2", "space_group": "P-3m1", "property": "optical response and colour of a metal", "method": {"name": "r²SCAN", "program": "dft", "known_error": "In our tests on 21 metals, its reflectance near 633 nm missed the measured one by 4 percentage points in the median, but by 19 to 28 in copper, TiN and AuAl₂, and in an earlier test by 38 in VN."}, "notes": ["The spectrum is that of independent particles, without local fields or spin–orbit coupling. The free electrons' damping isn't calculated, but taken as 0.1 eV. The transitions between bands are smeared by 0.1 eV, and their lifetimes, which would smooth peaks and dips, are left out.", "A reflectance is a flat surface's at normal incidence, and the colour is that of its mirror reflection in daylight. They and ε are means over polarisations. The film is free-standing and has that mean ε, and the sunlight is AM1.5G. The sphere is far smaller than the wavelength, and a value for a range is a mean over photon energy.", "The lowest plasmon is taken as the first energy at which ε₁ rises through zero with an ε₂ under 2, or under 5 if that zero is sharp. The strongest peak of energy loss can lie far higher. Over 8 eV ε₁ often grazes zero, so the plasmon can be many eV wide, and another zero could have counted. Its energy hasn't been tested against measurement."], "caution": "The crystal's structure or ground state is in some doubt; see the notes after the results.", "values": {"unscreened_plasma_energy_of_free_electrons_eV": 3.43, "least_unscreened_plasma_energy_over_polarisations_eV": 3.08, "polarisation_of_plasmon_and_onset": "across c", "lowest_plasmon_eV": 21.39, "interband_onset_eV": null, "reflectance_percent": {"450 nm": 48, "550 nm": 53, "633 nm": 57, "650 nm": 58}, "permittivity_at_633_nm": {"ε1": -1.6, "ε2": 23}, "interband_ε2": {"0.5 eV": 53, "0.75 eV": 35, "1 eV": 35, "1.25 eV": 33, "1.5 eV": 35, "2 eV": 22, "3 eV": 14, "5 eV": 11}, "plasmonic_quality_−ε1/ε2_at_633_nm": 0.07, "colour_CIELAB": {"L*": 78, "a*": 0, "b*": 5, "C*": 5}, "sunlight_absorbed_by_an_opaque_piece_percent": 43, "daylight_through_a_10_nm_film_percent": 22, "width_of_hyperbolic_range_eV": 0.0, "absorption_of_a_small_sphere_in_water_um2_per_um3": {"400 to 700 nm": 14, "700 to 1350 nm": 4.2}, "mean_interband_ε2_from_800_to_2500_nm": 36}, "structure": {"cell": {"a": 3.247, "c": 6.474}, "sites": [["Ti", "1a", 0, 0, 0], ["Mo", "1b", 0, 0, 0.5], ["P", "2d", "1/3", "2/3", 0.2511]], "relaxed_in": "r²SCAN", "starting_structure": "a calculated one from the Alexandria database"}, "ground_state": {"method": "r²SCAN", "program": "dft", "energy_above_hull_meV_per_atom": 92, "magnetic_order": "none"}, "notes_on_the_results": {"notes": ["The free electrons' plasma energy is 3.43 eV (3.6 across c and 3.1 along c). The plasmon is given for light polarised across c, where the crystal conducts best. That polarisation's ε₁ first rises through zero at 0.83 eV, but with an ε₂ of 33 that is too damped to count as a plasmon. The lowest zero that is sharp, or has little loss, is the plasmon at 21.39 eV.", "Up to 8 eV, the mean ε₂ of the transitions between bands has a local peak of 13 at 5.5 eV. For light polarised across c, the ε₂ of the transitions between bands is already over 1 at 0.3 eV, the lowest energy that is looked at, so no onset is given. A clear window, in which it stays under 1 just above the plasmon, is looked for only where the plasmon lies under 5 eV.", "At 633 nm, by axis, ε is 2.3 + 21i across c and −9.5 + 25i along c. Depending on the polarisation, it reflects 53% across c and 65% along c, a contrast of 12 points.", "The absorption of a small sphere of it in water has no strong, clear peak between 0.5 and 5 eV, but rises to 35 μm² per μm³ by 5 eV. The sphere's plasmon needs ε₁ near −3.5 and a small ε₂.", "From 1.60 eV to 2.38 eV, ε₁ is negative for one polarisation and positive for another, and that is the widest of several such stretches. But to count as hyperbolic it has to be larger in size than ε₂ in both, and no such range is 0.05 eV wide. Within that stretch it comes nearest at 1.88 eV, where ε is 2.7 + 22i across c and −11 + 30i along c.", "The remaining notes are on the crystal's structure and ground state.", "Another structure of this formula, one built by analogy with a form of TiWP₂, in space group Imm2, lies 60 meV per atom below the crystal."]}, "run_times": {"this_property": ["r²SCAN single point with independent-particle optics (4 atoms, 1,125 k-points, 48 bands, k·p interpolation between the k-points): 39 s on 4 vCPUs (Intel Xeon)."]}}